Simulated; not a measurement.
{"formula": "Cu2HgSnTe2S2", "space_group": "C2", "property": "surface energy and work function", "of": {"face": "(0 0 1)", "terminations": ["Hg, with Te at 0.59 Å beneath it as cut", "Te, with Cu at 1.02 Å beneath it as cut"]}, "method": {"name": "r²SCAN+rVV10 on a slab", "program": "dft", "known_error": "In our r²SCAN tests, work functions were 0.2 eV too low on average and up to 0.7 (37 faces of 16 crystals), and five elements' mean surface energies within 21% of measurement; compounds' are untested."}, "notes": ["The surface stress is rough: in our test on one face of a metal, it went from 0.8 to 1.9 N/m with the mesh and the thickness.", "The cut breaks 5.3 Cu–Te (2.61 Å), 2.6 Hg–S (2.61 Å) and 2.6 Hg–Te (2.79 Å) bonds per nm², for the two new faces together.", "The slab's two sides differ, so its energy and stress are their means, and any pair of numbers is in the order of the terminations.", "The slab is bare and stoichiometric. A learned potential (PET-OMat) chose its cut and starting positions, from which r²SCAN+rVV10 relaxed it, with its middle held. A reconstruction may have been missed, and no other thickness was tried.", "The values leave out spin–orbit coupling.", "The remaining notes are on the crystal's structure and ground state.", "r²SCAN+rVV10 puts Cu's and Ag's filled d levels too high, so such a compound's gap is typically 0.6 to 1.1 eV too narrow, and can close."], "caution": "Some of these results are doubtful; see the notes after them.", "values": {"mean_surface_energy_J_per_m2": 0.59, "work_function_eV": [5.12, 5.63], "mean_tensile_surface_stress_averaged_over_directions_N_per_m": 1.1, "outer_atoms_move_out_from_slab_middle_A": [{"Hg": -0.56}, {"Te": -0.1}]}, "structure": {"cell": {"a": 12.928, "b": 5.87, "c": 5.886, "beta": 116}, "sites": [["Cu", "4c", 0.2498, 0, 0.3033], ["Hg", "2a", 0, 0.4863, 0], ["Sn", "2b", 0, 0.0386, 0.5], ["Te", "4c", 0.1473, 0.763, 0.8891], ["S", "4c", 0.1383, 0.251, 0.3928]], "relaxed_in": "r²SCAN+rVV10", "starting_structure": "a calculated one from the Open Quantum Materials Database", "slab": {"atoms": 24, "thickness_A": 15.9, "surface_cell": {"a": 5.87, "b": 7.1, "gamma": 65.6}}}, "ground_state": {"method": "r²SCAN+rVV10", "program": "dft", "energy_above_hull_meV_per_atom": 53, "magnetic_order": "none"}, "notes_on_the_results": {"notes": ["Relaxing moves Hg atoms by up to 1.7 Å, so the values are of a face that has rearranged, and may no longer end as it was cut.", "Another cut of this face gives 0.5 J/m², as the mean of its two sides.", "Another cut of this face gives 0.48 J/m², as the mean of its two sides.", "Another cut of this face gives 0.49 J/m²."]}, "run_times": {"this_property": ["The learned potential PET-OMat, first guess at the structure, which DFT may not use (8 atoms): 9 s on 4 vCPUs (AMD EPYC).", "The learned potential PET-OMat, screening and relaxations of candidate slabs, 3 runs (at most 112 atoms): from 65 s (1 face) to 5.8 min (14 faces) on 16 vCPUs (AMD EPYC), summing to 8.6 min.", "r²SCAN+rVV10 relaxation in a fixed cell, 2 runs (cell with vacuum): 6 s (24 atoms, 49 k-points, 5 steps) and 15 s (48 atoms, 21 k-points, 13 steps) on one H100 GPU.", "r²SCAN+rVV10 single point, 2 runs: 2.3 min (8 atoms, 1,200 k-points) and 5.4 min (24 atoms, 100 k-points, cell with vacuum) on 4 vCPUs.", "r²SCAN+rVV10 single point, 2 runs: 76 s (16 atoms, 650 k-points) and 3.7 min (48 atoms, 50 k-points, cell with vacuum) on 16 vCPUs.", "r²SCAN+rVV10 single point with band energies (24 atoms, 100 k-points, bands at 28 k-points, cell with vacuum): 6 s on one H100 GPU.", "r²SCAN+rVV10 relaxation in a fixed cell, 5 runs (cell with vacuum): from 81 s (24 atoms, 42 k-points, 9 steps) to 2.7 min (48 atoms, 24 k-points, 6 steps) on 16 vCPUs, summing to 11 min.", "r²SCAN+rVV10 single point, 9 runs: from 45 s (8 atoms, 1,040 k-points) to 4.6 min (48 atoms, 40 k-points, cell with vacuum) on 16 vCPUs, summing to 17 min.", "r²SCAN+rVV10 single point with band energies, 3 runs (48 atoms, cell with vacuum): from 2.0 min (50 k-points, bands at 18 k-points) to 4.0 min (40 k-points, bands at 17 k-points) on 16 vCPUs, summing to 8.6 min.", "Together these used 14 vCPU-hours and 27 s of an H100.", "These runs were for 7 cuts of its faces together."]}}